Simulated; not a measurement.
{"formula": "TaMnP", "space_group": "Pnma", "property": "Raman spectrum", "method": {"name": "harmonic modes at Γ, from force constants by displacements in r²SCAN", "program": "The DFT code, with our own scripts for the modes and their symmetries", "known_error": "In our tests on 8 metals, half of 23 measured Raman lines were met within 2.1%, but three were 13 to 15% off."}, "notes": ["Only a few kinds of bond are examined in naming a mode's motion, so it may also stretch others.", "The lines' areas aren't calculated.", "Scattering by magnons is left out.", "The k-points can move a metal's low modes far: in our tests a denser mesh raised one by half in one metal, and made a large imaginary one real in another.", "The values leave out spin–orbit coupling.", "The remaining notes are on the crystal's structure and ground state.", "r²SCAN can give a metal moments that are too large, or that the real one lacks, and can choose the wrong order."], "caution": "Some of these results are doubtful; see the notes after them.", "structure": {"cell": {"a": 6.187, "b": 3.489, "c": 7.361}, "sites": [["Ta", "4c", 0.033, 0.25, 0.1664], ["Mn", "4c", 0.1398, 0.25, 0.5614], ["P", "4c", 0.2676, 0.25, 0.8673]], "relaxed_in": "r²SCAN", "starting_structure": "a calculated one from the Materials Project"}, "values": {"lines_allowed_by_symmetry": 18, "strongest_line_cm-1": null, "strongest_line_percent_of_area": null, "strongest_line_efficiency_1e-9_per_cm_per_sr": null, "total_efficiency_1e-9_per_cm_per_sr": null, "lines": [{"frequency_cm-1": 106, "symmetry": "B1g", "kinetic_energy_and_motion": "Ta 95%"}, {"frequency_cm-1": 108, "symmetry": "Ag", "kinetic_energy_and_motion": "Ta 89%"}, {"frequency_cm-1": 122, "symmetry": "B2g", "kinetic_energy_and_motion": "Ta 95%"}, {"frequency_cm-1": 123, "symmetry": "B3g", "kinetic_energy_and_motion": "Ta 98%"}, {"frequency_cm-1": 133, "symmetry": "Ag", "kinetic_energy_and_motion": "Ta 92%"}, {"frequency_cm-1": 150, "symmetry": "B2g", "kinetic_energy_and_motion": "Ta 99%"}, {"frequency_cm-1": 213, "symmetry": "B1g", "kinetic_energy_and_motion": "Mn 84%, P 16%"}, {"frequency_cm-1": 227, "symmetry": "B3g", "kinetic_energy_and_motion": "Mn 85%"}, {"frequency_cm-1": 230, "symmetry": "Ag", "kinetic_energy_and_motion": "Mn 72%, P 21%"}, {"frequency_cm-1": 257, "symmetry": "Ag", "kinetic_energy_and_motion": "Mn 80%"}, {"frequency_cm-1": 262, "symmetry": "B2g", "kinetic_energy_and_motion": "Mn 94%"}, {"frequency_cm-1": 265, "symmetry": "B2g", "kinetic_energy_and_motion": "Mn 92%"}, {"frequency_cm-1": 347, "symmetry": "B2g", "kinetic_energy_and_motion": "P 93%; stretches Mn–P"}, {"frequency_cm-1": 357, "symmetry": "Ag", "kinetic_energy_and_motion": "P 78%, Mn 16%; stretches Mn–P"}, {"frequency_cm-1": 388, "symmetry": "B3g", "kinetic_energy_and_motion": "P 87%; stretches Mn–P"}, {"frequency_cm-1": 389, "symmetry": "B2g", "kinetic_energy_and_motion": "P 90%; stretches Mn–P"}, {"frequency_cm-1": 401, "symmetry": "Ag", "kinetic_energy_and_motion": "P 74%, Mn 25%; stretches Mn–P"}, {"frequency_cm-1": 402, "symmetry": "B1g", "kinetic_energy_and_motion": "P 79%, Mn 15%; stretches Mn–P"}], "optical_modes_by_where_symmetry_allows_them": {"Raman": "6Ag + 3B1g + 6B2g + 3B3g", "infrared": "5B1u + 2B2u + 5B3u", "neither Raman nor infrared": "3Au"}}, "ground_state": {"method": "r²SCAN", "program": "dft", "energy_above_hull_meV_per_atom": 0, "magnetic_order": "antiferromagnetic"}, "notes_on_the_results": {"notes": ["In r²SCAN the crystal has no gap, so any laser would be in resonance.", "A separate calculation of its harmonic spectrum, by frozen waves, found no imaginary mode at its own wavevectors."]}, "run_times": {"this_property": ["r²SCAN finite-difference Γ-point phonons with their ground state (12 atoms, 540 k-points, spin-polarised): 26 min on 16 vCPUs (AMD EPYC)."]}}